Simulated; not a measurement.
{"formula": "SbSeCl9", "space_group": "P2_1/m", "property": "Mössbauer parameters", "of": {"nucleus": "121Sb"}, "method": {"name": "r²SCAN+rVV10", "program": "dft", "known_error": "In our tests its isomer shifts missed 16 measured ones by 0.5 mm/s on average, and its quadrupole couplings missed 83 measured ones of various elements, three of them Sb's, by 10% in the median."}, "notes": ["The parameters are for atoms at rest. Velocities are for the γ ray of 37.13 keV. The coupling is eQVzz, for the ground level's tabulated quadrupole moment Q of −543 mb (Stone, IAEA, INDC(NDS)-0833, 2021). A site's number counts its element's sites in the structure's order.", "The isomer shift is against InSb, from the density at the nucleus by a straight line that is fitted to the measured shifts of 16 sites. In our tests that line put InSb itself at +0.47 mm/s, and not at zero. How well it ranks similar crystals hasn't been tested.", "Spin–orbit coupling is left out, which can move the gradients at and beside Sb. In our tests it moved some heavy elements' by next to nothing, and Bi's in Bi₂Se₃ by over half.", "Where the asymmetry is near 1, the signs and Vzz's axis say little.", "The remaining notes are on the crystal's structure and ground state.", "Only estimates put some other structures of this formula higher, so one may still be lower. They rest on stored DFT results in the DFT code's r²SCAN+D4, shifted by a fit to the scale of the DFT code's r²SCAN+rVV10. Only the shift depends on structures that a learned potential relaxed.", "In a crystal of molecules, the gap in r²SCAN+rVV10 was typically 35 to 45% narrower than by G₀W₀ in our tests."], "structure": {"cell": {"a": 9.247, "b": 10.643, "c": 12.333, "beta": 102.84}, "sites": [["Sb", "2e", 0.0226, 0.25, 0.3793], ["Sb", "2e", 0.6601, 0.25, 0.825], ["Se", "2e", 0.0637, 0.25, 0.8823], ["Se", "2e", 0.6205, 0.25, 0.3187], ["Cl", "2e", 0.1562, 0.25, 0.2376], ["Cl", "2e", 0.1756, 0.25, 0.7465], ["Cl", "2e", 0.5061, 0.25, 0.6452], ["Cl", "2e", 0.503, 0.25, 0.1457], ["Cl", "2e", 0.832, 0.25, 0.0066], ["Cl", "2e", 0.8601, 0.25, 0.5109], ["Cl", "4f", 0.1455, 0.5922, 0.7252], ["Cl", "4f", 0.1674, 0.0906, 0.4809], ["Cl", "4f", 0.1777, 0.0949, 0.9785], ["Cl", "4f", 0.1816, 0.5916, 0.2314], ["Cl", "4f", 0.4775, 0.5896, 0.1121], ["Cl", "4f", 0.4923, 0.5946, 0.6224]], "relaxed_in": "r²SCAN+rVV10", "starting_structure": "a calculated one from the Materials Project"}, "values": {"sites": {"Sb1": {"isomer_shift_mm_per_s": 4.62, "quadrupole_coupling_mm_per_s": -0.35, "Vzz_1e21_V_per_m2": 0.79, "asymmetry": 0.3, "Vzz_axis": "at 67° to its shortest bond (to Cl)"}, "Sb2": {"isomer_shift_mm_per_s": 4.59, "quadrupole_coupling_mm_per_s": 0.09, "Vzz_1e21_V_per_m2": -0.21, "asymmetry": 0.9, "Vzz_axis": "at 16° to its shortest bond (to Cl)"}}, "mean_isomer_shift_mm_per_s": 4.61}, "ground_state": {"method": "r²SCAN+rVV10", "program": "dft", "energy_above_hull_meV_per_atom": 0, "magnetic_order": "none"}, "notes_on_the_results": {"notes": ["By Löwdin's projections, Sb1's valence shell holds 1.27 s and 2.17 p electrons, of which the p orbital along the axis of Vzz holds 0.73 electrons, and the two across it 0.72 each on average; Sb2's valence shell holds 1.28 s and 2.17 p electrons, of which the p orbital along the axis of Vzz holds 0.72 electrons, and the two across it 0.73 each on average. These counts move charge from anions to cations, so they compare only between sites with like neighbours, and to about 0.03 electron. In our tests an imbalance of under 0.2 electron followed the gradient poorly. In a few test crystals an s electron was worth about −19 mm/s of shift, and a p electron +1."]}, "run_times": {"this_property": ["r²SCAN+rVV10 single point with electric field gradients (44 atoms, 36 k-points): 62 s on 16 vCPUs (Intel Xeon).", "r²SCAN+rVV10 single point (44 atoms, 36 k-points): 83 s on 16 vCPUs (Intel Xeon).", "Together these used 39 vCPU-minutes."]}}